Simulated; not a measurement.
{"formula": "La9AlGe3S21", "space_group": "R3", "property": "spin–orbit splittings at the band edges", "method": {"name": "r²SCAN with spin–orbit coupling", "program": "dft", "known_error": "In our tests on 11 semiconductors with no atom heavier than tellurium, r²SCAN's split-off energies were typically 5% under the measured ones (in Carrier and Wei, arXiv:cond-mat/0403409), while its gaps are usually too narrow, and its spin splittings have had only one test against measurement (Sakano et al., arXiv:1205.3005)."}, "notes": ["The bands, and so the gap, were made self-consistent with spin–orbit coupling, with no atom moved.", "But for a few atoms, the crystal's cell is nearly 3 copies of a smaller one. The smaller cell's bands and phonon branches are folded into this one's zone, so a gap may be direct, or a state or mode lie at Γ, only by that folding.", "Coordinates of k are in the reciprocal axes of the conventional cell.", "The remaining notes are on the crystal's structure and ground state.", "The gap in r²SCAN is typically 20 to 30% too narrow, by our tests."], "caution": "Some of these results are doubtful; see the notes after them.", "structure": {"cell": {"a": 17.906, "c": 17.609}, "sites": [["La", "9b", 0.0298, 0.8331, 0], ["La", "9b", 0.0339, 0.8474, 0.6644], ["La", "9b", 0.037, 0.8365, 0.3262], ["La", "9b", 0.1674, 0.4682, 0.4936], ["La", "9b", 0.1697, 0.4671, 0.165], ["La", "9b", 0.1799, 0.4802, 0.8321], ["Al", "3a", 0, 0, 0.4073], ["Al", "3a", 0, 0, 0.9073], ["Ge", "9b", 0.0003, 0.3302, 0.0242], ["Ge", "9b", 0.0043, 0.6695, 0.5243], ["S", "9b", 0.006, 0.3368, 0.9005], ["S", "9b", 0.0078, 0.6683, 0.4005], ["S", "9b", 0.0141, 0.4555, 0.4067], ["S", "9b", 0.0214, 0.8945, 0.8296], ["S", "9b", 0.022, 0.8966, 0.4819], ["S", "9b", 0.0243, 0.4553, 0.0733], ["S", "9b", 0.0257, 0.8791, 0.1589], ["S", "9b", 0.0258, 0.4602, 0.7409], ["S", "9b", 0.1211, 0.7698, 0.9081], ["S", "9b", 0.124, 0.0186, 0.9825], ["S", "9b", 0.1239, 0.7624, 0.2389], ["S", "9b", 0.1256, 0.7748, 0.574], ["S", "9b", 0.128, 0.0248, 0.3294], ["S", "9b", 0.1475, 0.0259, 0.658]], "relaxed_in": "r²SCAN", "starting_structure": "a guess, made by putting other elements into another crystal's structure, and relaxing or resizing it with learned potentials"}, "values": {"r²SCAN_gap_without_the_coupling_eV": 2.36, "r²SCAN_gap_with_the_coupling_eV": 2.33, "valence_top_at": "Γ", "conduction_bottom_at": "near k = (0, 0, 1)", "valence_spin_splitting_meV": 0, "valence_spin_splitting_coefficient_α_eV_Å": "under 0.05", "conduction_spin_splitting_meV": 1}, "ground_state": {"method": "r²SCAN", "program": "dft", "energy_above_hull_meV_per_atom": 0, "magnetic_order": "none"}, "notes_on_the_results": {"notes": ["Without the coupling, the valence edge at Γ has three levels within 39 meV. With it, the second pair of levels there lies 44 meV lower than the first, and the third 118 meV lower. The closest fit to one threefold level has a split-off energy of 91 meV. That doesn't count as a value, since without the coupling another level lies only 247 meV beyond them, and may be among those pairs.", "Without the coupling, the conduction edge isn't a threefold level that lies clear of the other bands, so it gets no split-off energy.", "Spins at the valence edge: the band's two branches lie within 1 meV of each other. Near Γ they have no splitting that is linear in k, or one with a coefficient under 0.05 eV Å. The fit gives about 0.037, which is too small to be resolved here.", "Spins at the conduction edge: the band's two branches lie within 1 meV of each other. The edge lies 0.178 Å⁻¹ from the zone-boundary point k = (0, 1, 0.5), where time reversal makes them meet, and 123 meV lower than the band there. That is more than the splitting, so the edge has been moved by something else, and no linear coefficient describes it. Close to that point the band's branches part by 2αk, with α of 0.11 eV Å along [0 0 1] and next to nothing across it, which doesn't count as the edge's."]}, "run_times": {"this_property": ["r²SCAN+SOC single point with band energies (68 atoms, 2×2×2 k-mesh, with a search for the band edges over many further k-points): 20 min on 16 vCPUs (AMD EPYC)."]}}